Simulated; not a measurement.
{"formula": "Tl2MoI4Cl2", "space_group": "P-1", "property": "relaxed structure and formation energy", "method": {"name": "r²SCAN+U+rVV10 (U = 2.7 eV on Mo)", "program": "our DFT code", "known_error": "On oxides and halides with a U in our tests, it missed measured formation enthalpies by 0.03 eV per atom and volumes by 2% on average. Its competing phases and elements may have used any of our builds. Put on one zero, their energies agreed within 0.13 meV per atom in nine of ten, but about one magnetic run in fifty ended in another state."}, "notes": ["The values with spin–orbit coupling rest on a further run, with no atom moved and the spins started along c. All the others leave it out. In our tests on six compounds, our DFT code and VASP differed by 0.01 eV per atom on average in the coupling's effect on the formation energy.", "The hull is built from a list of measured and predicted phases of these elements, in the same method. Most of those were relaxed by a learned potential and then loosely by DFT, which in a few left the potential's cell as it was.", "The energies of the metals with a U, and of O₂, F₂ and Cl₂, each have a shift that is fitted to measured formation enthalpies.", "A label such as I1 counts that element's sites, in the structure's order.", "The formation energy is relative to hcp Tl, Mo's fitted energy, solid I₂ and Cl₂'s fitted energy.", "Our list of phases has no other structure of this formula, so none was compared.", "Its gap is called direct or indirect in the zone of the magnetic cell, which is twice as large as the crystal's primitive cell and folds its bands.", "r²SCAN+U+rVV10 can choose the wrong magnetic order, or give one to a crystal that really has none."], "caution": "Some of these results are doubtful; see the notes after them.", "structure": {"cell": {"a": 6.224, "b": 6.914, "c": 7.438, "alpha": 105.81, "beta": 93.45, "gamma": 98.63}, "sites": [["Tl", "2i", 0.1663, 0.7501, 0.4338], ["Mo", "1a", 0, 0, 0], ["I", "2i", 0.2057, 0.6554, 0.9436], ["I", "2i", 0.3057, 0.2229, 0.3141], ["Cl", "2i", 0.229, 0.1237, 0.7843]], "relaxed_in": "r²SCAN+U+rVV10 (U = 2.7 eV on Mo)", "before_relaxation": {"source": "a calculated one from the Alexandria database", "space_group": "C2/m", "cell": {"a": 12.536, "b": 8.096, "c": 6.689, "beta": 101.06}, "sites": [["Tl", "4i", 0.3326, 0, 0.7801], ["Mo", "2a", 0, 0, 0], ["I", "8j", 0.0952, 0.244, 0.7974], ["Cl", "4i", 0.154, 0, 0.2677]]}}, "values": {"formation_energy_eV_per_atom": -0.721, "energy_above_hull_meV_per_atom": 67, "band_gap_eV": 0.55, "gap_is_direct": false, "least_direct_gap_eV": 0.6, "density_g_per_cm3": 5.94, "volume_Å3_per_atom": 33.64, "magnetic_order": "antiferromagnetic", "kind_of_order_is_decided_in_this_method": false, "net_moment_μB_per_formula_unit": 0.0, "formation_energy_with_spin_orbit_eV_per_atom": -0.679, "band_gap_with_spin_orbit_eV": 0.53, "dimensions_of_bonding": 1, "is_polar": false, "nearest_neighbours_Å": {"Mo–Cl": 2.45, "Mo–I": 2.82, "Tl–Cl": 3.09}, "neighbours": {"Tl": "2 Cl at 3.09 and 3.22 Å (96° apart) and 4 I at 3.56 to 3.64 Å [2 more I at 3.75 to 3.76 Å]", "Mo": "2 Cl at 2.45 Å (180° apart) and 4 I (2 at 2.82 and 2 at 2.84 Å) [MoCl₂I₄ octahedron]", "I1": "1 Mo at 2.82 Å and 1 Tl at 3.56 Å (Mo–I–Tl 82°)", "I2": "1 Mo at 2.84 Å and 3 Tl (1 at 3.58, 1 at 3.61 and 1 at 3.64 Å)", "Cl": "1 Mo at 2.45 Å and 2 Tl at 3.09 and 3.22 Å"}, "lowest_mixture_of_other_formulas": [{"formula": "TlI", "space_group": "Cmcm", "share_of_atoms": 0.333, "formation_energy_eV_per_atom": -0.724, "structure_is_from": "the Materials Project"}, {"formula": "MoCl3", "space_group": "C2/m", "share_of_atoms": 0.296, "formation_energy_eV_per_atom": -1.308, "structure_is_from": "the Materials Project"}, {"formula": "TlI3", "space_group": "Pnma", "share_of_atoms": 0.222, "formation_energy_eV_per_atom": -0.383, "structure_is_from": "the Materials Project"}, {"formula": "MoI3", "space_group": "C2/m", "share_of_atoms": 0.148, "formation_energy_eV_per_atom": -0.493, "structure_is_by_analogy": true}], "energy_above_that_mixture_meV_per_atom": 67}, "notes_on_the_results": {"notes": ["DFT reaches this structure both by itself and after a learned potential has taken the relaxation's first steps. No distortion of lower symmetry was looked for, except any that an order of spins or orbitals brings, so the crystal may be unstable against one.", "The crystal's relaxation began in space group C2/m with 9 atoms in the primitive cell, and didn't keep that symmetry.", "Through its 4 I and 2 Cl, Tl shares faces with 1 Tl and 1 Mo, edges with 1 Tl and 1 Mo, and corners with 2 Tl (Tl–I–Tl 119°) and 1 Mo. Through its 4 I and 2 Cl, Mo shares faces with 2 Tl, edges with 2 Tl, and corners with 2 Tl.", "The strongest bonds, judged by their lengths, form chains, and the shortest contact between those is I–I at 3.39 Å.", "The magnetic order is undecided, since the lowest states are too close to rank with confidence.", "The gap depends on the order: in r²SCAN+U+rVV10 and on the same k-points, another state, with a net moment of 2.0 μB per formula unit, has a gap that is 0.07 eV narrower.", "Against the structure on which the magnetic orders were first compared, the lowest one's relaxation strains the crystal by up to 10.6% and shifts atoms by up to 0.80 Å.", "Occupations of the d shells' natural orbitals, out of 1 for each spin, with U = 2.7 eV on Mo: Mo, majority 0.99, 0.98, 0.95, 0.48, 0.40 and minority 0.32, 0.31, 0.11, 0.10, 0.08.", "Spin–orbit coupling changes the gap by at most a third, and on average narrows the direct gaps by under a third of the least one, so the bands are taken not to be inverted by it.", "The gap in r²SCAN+U+rVV10 may be too narrow, but a U on Mo or W can also open a gap in a crystal that is really a metal."]}, "run_times": {"relaxation_and_ground_state": ["The learned potential PET-MAD, first guess at the structure, which DFT may not use (9 atoms): 17 s on 4 vCPUs (Intel Xeon).", "Our DFT code, r²SCAN+U+rVV10 single point, 11 runs (9 atoms): from 14 s (64 k-points, light settings) to 45 s (30 k-points, spin-polarised) on 4 vCPUs (Intel Xeon), summing to 4.4 min.", "Our DFT code, r²SCAN+U+rVV10 single point, 17 runs (spin-polarised, light settings): from 6 s (9 atoms, 64 k-points) to 32 s (36 atoms, 20 k-points) on 16 vCPUs (Intel Xeon), summing to 4.0 min.", "Our DFT code, r²SCAN+U+rVV10 search for the lowest filling of the orbitals, 2 runs (9 atoms, spin-polarised, light settings): 3.7 min (9 k-points) and 8.4 min (8 k-points) on 4 vCPUs (Intel Xeon).", "Our DFT code, r²SCAN+U+rVV10 relaxation, 19 runs (spin-polarised): from 12 s (9 atoms, 60 k-points, 2 steps) to 7.9 min (36 atoms, 36 k-points, 16 steps) on 16 vCPUs, summing to 26 min.", "Our DFT code, r²SCAN+U+rVV10 single point with band energies, 3 runs (18 atoms, spin-polarised): from 15 s (24 k-points, bands at 10 k-points) to 1.9 min (72 k-points, bands at 131 k-points) on 16 vCPUs (Intel Xeon), summing to 3.1 min.", "Our DFT code, r²SCAN+U+rVV10+SOC single point with band energies, 2 runs (18 atoms, 24 k-points): 56 s (bands at 10 k-points) and 78 s (with a search for the band edges over many further k-points) on 16 vCPUs (Intel Xeon).", "Together these used 10 vCPU-hours."]}}